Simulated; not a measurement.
{"material": "Cd on c-BN(110)", "family": "contacts to nitride semiconductors", "design": {"semiconductor": "c-BN", "face": "(110)", "contact": "Cd"}, "name": "Cd on c-BN(110)", "semiconductor": "c-BN", "semiconductor_face": "(110)", "contact": "Cd", "contact_structure": "hcp", "contact_space_group": "P6_3/mmc", "spin": "none, so any magnetic order is left out", "terminating_element": null, "segregated_element": null, "method": "Periodic cells of alternating semiconductor and contact, each with two interfaces and its own orientation of the contact, which takes the strain. The learned potential PET-MAD chose each cell's endings and arrangement. Our DFT code then relaxed all but the semiconductor's middle in r²SCAN (PAW, 480 eV). A barrier joins r²SCAN's Fermi level to the bulk's HSE06 band edges through the electrostatic potential in that middle, with spin–orbit coupling in the valence edge. It and the interface energy are means of the cell's two interfaces. The interface energy is against the bulk semiconductor and the strained contact, whose strain energy is the learned potential's, at the chemical potentials given, which are in the middle of any range that is left free, and against the pure element for any added atoms. That with no reservoir has each cell at the potentials that favour it least, of those that the two crystals allow. A relaxation has settled once its forces are under 0.12 eV/Å and the next step promises under 0.03 eV, or once they are under 0.35 eV/Å and two steps have gained under 0.03 eV.", "check_against_measurements": {"summary": "This method failed its comparison with measurements on such contacts. Against published electron barriers of 13 contacts on GaN and AlN, it was 1.16 eV off (root mean square), though studies of n-type and p-type layers differ by more than that among themselves. Within one study, the difference between two contacts was 1.00 eV off, which is worse than the 0.42 eV of predicting none. AlGaN₂, BN, most compounds and interface energies are unchecked. That comparison came before the search was made to favour stoichiometric faces, and a rerun of most of its cases was still worse than predicting none. The calculated gaps of GaN and AlN are 3.15 and 5.61 eV, against a measured 3.43 (Liu et al., MRS Proceedings) and 6.02 (Physical Review B 82, 075208, 2010). So these values are this method's, and aren't known to be a real contact's.", "properties": {}}, "notes": ["with one cell, the barrier is that of the arrangement found, and another search could give a different one", "every interface is clean and at 0 K; the search lets the outer 3 to 4 Å of each crystal mix, which for a reactive metal can take up most or all of the contact, as that may be only 11 Å thick", "the search is short and can miss the lowest arrangement, and the barriers have no image lowering or band bending", "the k-mesh is shifted to leave out the zone's centre, so states at a band's very edge aren't sampled; a negative barrier means that the Fermi level lies in the band, and its size is rough", "VASP supplied the band edges' small steps from the k-mesh to the true extrema, and the spin–orbit shift", "in choosing the cells, any more or less N than a stoichiometric face has was priced at whichever end of the semiconductor's range of chemical potentials favours it least"], "electron_barrier_eV": 1.57, "hole_barrier_eV": 4.21, "hse06_band_gap_eV": 5.78, "interface_energy_J_per_m2": 3.17, "interface_energy_with_no_reservoir_J_per_m2": 3.17, "values_are": "means over the cells", "cells_without_a_result": 0, "barrier_standard_error_eV": 0.27, "barrier_standard_error_is": "from the 0.27 eV by which such a contact's cells usually scatter", "chemical_potentials_against_the_elements_eV": {"B": -1.32, "N": -1.32, "Cd": 0.0}, "cells": [{"contact_face": "(0001)", "contact_strains_percent": [-0.5, -2.5], "area_angstrom2": 36.9, "formula": "B60Cd30N60", "electron_barrier_eV": 1.57, "hole_barrier_eV": 4.21, "interface_energy_J_per_m2": 3.17, "k_mesh": [6, 4, 1], "largest_force_eV_per_angstrom": 0.176, "relaxation_settled": true, "thickest_mixed_layer_angstrom": 0.0, "contact_atoms": 30, "contact_atoms_over_3.6_angstrom_from_the_semiconductors": 20, "structure_from_the_learned_potential": {"lattice_angstrom": [[-5.11, 0.0, 0.0], [-2.555, -7.227, 0.0], [0.952, 0.756, 38.975]], "species": ["Cd", "Cd", "Cd", "Cd", "Cd", "Cd", "Cd", "Cd", "Cd", "Cd", "N", "N", "N", "N", "B", "B", "B", "B", "N", "N", "N", "N", "B", "B", "B", "B", "N", "N", "N", "N", "B", "B", "B", "B", "B", "N", "N", "N", "N", "B", "B", "B", "N", "N", "B", "B", "N", "N", "B", "B", "N", "N", "N", "N", "B", "B", "B", "B", "N", "N", "N", "N", "B", "B", "B", "B", "N", "N", "N", "N", "B", "B", "B", "B", "N", "N", "N", "N", "B", "B", "B", "B", "N", "N", "N", "N", "B", "B", "B", "B", "N", "N", "N", "N", "B", "B", "B", "B", "B", "B", "B", "B", "N", "N", "N", "N", "B", "B", "B", "B", "N", "N", "N", "N", "B", "B", "B", "B", "N", "N", "N", "N", "B", "B", "B", "B", "N", "N", "N", "N", "Cd", "Cd", "Cd", "Cd", "Cd", "Cd", "Cd", "Cd", "Cd", "Cd", "Cd", "Cd", "Cd", "Cd", "Cd", "Cd", "Cd", "Cd", "Cd", "Cd"], "cartesian_positions_angstrom": [[-3.419, -6.047, -15.784], [-3.434, -3.162, -15.737], [-0.879, -1.704, -15.734], [-3.446, -0.266, -15.524], [-5.999, -4.597, -15.541], [-5.116, -6.028, -12.828], [-2.555, -1.688, -12.816], [-5.112, -3.116, -12.784], [-2.569, -4.557, -12.27], [-5.123, -0.248, -12.071], [-5.109, -0.998, -9.606], [-2.554, -4.617, -9.595], [-2.552, -1.004, -9.585], [-5.11, -4.613, -9.578], [-3.825, -1.654, -9.342], [-1.281, -1.656, -9.341], [-6.381, -5.268, -9.339], [-3.838, -5.267, -9.338], [-3.835, -2.756, -8.336], [-3.833, -6.369, -8.332], [-6.388, -6.371, -8.332], [-1.278, -2.752, -8.333], [-5.113, -3.64, -8.319], [-5.108, -7.253, -8.32], [-2.557, -7.244, -8.315], [-2.554, -3.636, -8.32], [-5.107, -4.532, -7.02], [-2.558, -4.534, -7.026], [-5.109, -0.919, -7.024], [-2.551, -0.917, -7.016], [-3.829, -1.816, -6.986], [-6.385, -5.424, -6.986], [-1.276, -1.815, -6.986], [-3.834, -5.43, -6.985], [-2.55, -3.623, -5.735], [-1.277, -2.722, -5.747], [-6.385, -6.335, -5.746], [-3.83, -2.726, -5.744], [-3.831, -6.338, -5.745], [-5.108, -7.231, -5.732], [-5.11, -3.621, -5.735], [-2.551, -7.231, -5.735], [-2.55, -4.519, -4.47], [-2.552, -0.905, -4.472], [-3.827, -5.42, -4.459], [-1.276, -1.811, -4.459], [-5.108, -0.909, -4.474], [-5.108, -4.521, -4.472], [-6.385, -5.422, -4.458], [-3.827, -1.809, -4.458], [-6.387, -6.323, -3.194], [-3.832, -6.323, -3.194], [-3.832, -2.71, -3.194], [-1.278, -2.71, -3.194], [-5.11, -3.613, -3.194], [-2.555, -3.613, -3.194], [-2.555, 0.0, -3.194], [0.0, 0.0, -3.194], [-5.11, -4.517, -1.916], [-2.555, -4.517, -1.916], [-2.555, -0.903, -1.916], [-5.11, -0.903, -1.916], [-3.832, -1.807, -1.916], [-1.278, -1.807, -1.916], [-3.832, -5.42, -1.916], [-6.387, -5.42, -1.916], [-3.832, -2.71, -0.639], [-1.278, -2.71, -0.639], [-3.832, -6.323, -0.639], [-6.387, -6.323, -0.639], [-2.555, 0.0, -0.639], [0.0, 0.0, -0.639], [-2.555, -3.613, -0.639], [-5.11, -3.613, -0.639], [-2.555, -0.903, 0.639], [-5.11, -0.903, 0.639], [-2.555, -4.517, 0.639], [-5.11, -4.517, 0.639], [-3.832, -5.42, 0.639], [-6.387, -5.42, 0.639], [-1.278, -1.807, 0.639], [-3.832, -1.807, 0.639], [-3.832, -6.323, 1.916], [-6.387, -6.323, 1.916], [-1.278, -2.71, 1.916], [-3.832, -2.71, 1.916], [-2.555, -3.613, 1.916], [-5.11, -3.613, 1.916], [0.0, 0.0, 1.916], [-2.555, 0.0, 1.916], [-2.555, -4.517, 3.194], [-5.11, -4.517, 3.194], [-5.11, -0.903, 3.194], [-2.555, -0.903, 3.194], [-1.278, -1.807, 3.194], [-3.832, -1.807, 3.194], [-6.387, -5.42, 3.194], [-3.832, -5.42, 3.194], [-2.556, -3.62, 4.461], [-2.554, -7.228, 4.458], [-5.109, -7.232, 4.46], [-5.109, -3.618, 4.459], [-6.386, -6.332, 4.474], [-1.279, -2.719, 4.475], [-3.833, -2.718, 4.473], [-3.834, -6.332, 4.477], [-3.833, -5.426, 5.716], [-1.278, -1.809, 5.715], [-6.391, -5.425, 5.716], [-3.832, -1.811, 5.713], [-2.56, -4.528, 5.75], [-2.556, -0.914, 5.747], [-5.111, -0.911, 5.75], [-5.111, -4.529, 5.752], [-5.109, -3.622, 7.043], [-5.11, -7.237, 7.043], [-7.664, -7.234, 7.046], [-2.554, -3.628, 7.05], [-3.833, -6.364, 7.059], [-6.387, -6.364, 7.061], [-1.276, -2.754, 7.057], [-3.833, -2.753, 7.056], [-6.39, -5.267, 8.072], [-1.286, -1.648, 8.067], [-3.822, -5.266, 8.073], [-3.826, -1.648, 8.063], [-2.558, -0.976, 8.304], [-2.55, -4.6, 8.315], [-5.109, -0.986, 8.319], [-5.107, -4.595, 8.337], [-5.095, -3.867, 10.812], [-5.094, -0.954, 11.014], [-2.548, -5.31, 11.532], [-5.106, -6.742, 11.49], [-2.549, -2.428, 11.558], [-1.662, -0.971, 14.252], [-1.663, -3.868, 14.265], [-4.231, -5.305, 14.412], [-4.243, -2.421, 14.504], [-6.782, -6.762, 14.477], [-5.057, -0.966, 17.41], [-5.046, -6.751, 17.375], [-2.498, -5.296, 17.299], [-5.05, -3.862, 17.429], [-2.49, -2.408, 17.286], [-1.677, -0.953, 20.356], [-6.781, -6.74, 20.272], [-4.234, -5.295, 20.417], [-1.674, -3.846, 20.254], [-4.228, -2.408, 20.365]]}, "structure_relaxed_in_r2scan": {"lattice_angstrom": [[-5.11, 0.0, 0.0], [-2.555, -7.227, 0.0], [0.919, 0.836, 39.097]], "species": ["Cd", "Cd", "Cd", "Cd", "Cd", "Cd", "Cd", "Cd", "Cd", "Cd", "N", "N", "N", "N", "B", "B", "B", "B", "N", "N", "N", "N", "B", "B", "B", "B", "N", "N", "N", "N", "B", "B", "B", "B", "B", "N", "N", "N", "N", "B", "B", "B", "N", "N", "B", "B", "N", "N", "B", "B", "N", "N", "N", "N", "B", "B", "B", "B", "N", "N", "N", "N", "B", "B", "B", "B", "N", "N", "N", "N", "B", "B", "B", "B", "N", "N", "N", "N", "B", "B", "B", "B", "N", "N", "N", "N", "B", "B", "B", "B", "N", "N", "N", "N", "B", "B", "B", "B", "B", "B", "B", "B", "N", "N", "N", "N", "B", "B", "B", "B", "N", "N", "N", "N", "B", "B", "B", "B", "N", "N", "N", "N", "B", "B", "B", "B", "N", "N", "N", "N", "Cd", "Cd", "Cd", "Cd", "Cd", "Cd", "Cd", "Cd", "Cd", "Cd", "Cd", "Cd", "Cd", "Cd", "Cd", "Cd", "Cd", "Cd", "Cd", "Cd"], "cartesian_positions_angstrom": [[-3.446, -6.117, -15.824], [-3.453, -3.232, -15.754], [-0.892, -1.78, -15.816], [-3.461, -0.336, -15.595], [-6.013, -4.669, -15.646], [-5.116, -5.986, -12.857], [-2.551, -1.647, -12.816], [-5.11, -3.078, -12.796], [-2.565, -4.528, -12.565], [-5.121, -0.191, -12.46], [-5.108, -0.958, -9.571], [-2.553, -4.574, -9.571], [-2.553, -0.962, -9.566], [-5.108, -4.574, -9.566], [-3.828, -1.629, -9.365], [-1.278, -1.629, -9.365], [-6.384, -5.244, -9.37], [-3.832, -5.243, -9.368], [-3.833, -2.728, -8.33], [-3.834, -6.34, -8.329], [-6.386, -6.34, -8.328], [-1.276, -2.728, -8.33], [-5.109, -3.609, -8.352], [-5.11, -7.22, -8.352], [-2.555, -7.215, -8.35], [-2.555, -3.605, -8.355], [-5.11, -4.516, -7.018], [-2.555, -4.514, -7.022], [-5.11, -0.904, -7.023], [-2.555, -0.903, -7.019], [-3.832, -1.802, -7.01], [-6.387, -5.416, -7.006], [-1.278, -1.802, -7.01], [-3.833, -5.415, -7.006], [-2.554, -3.614, -5.748], [-1.274, -2.711, -5.75], [-6.386, -6.328, -5.747], [-3.834, -2.712, -5.75], [-3.832, -6.327, -5.748], [-5.108, -7.23, -5.748], [-5.11, -3.617, -5.747], [-2.554, -7.23, -5.749], [-2.553, -4.516, -4.471], [-2.553, -0.907, -4.471], [-3.829, -5.421, -4.467], [-1.275, -1.81, -4.467], [-5.109, -0.906, -4.472], [-5.109, -4.52, -4.471], [-6.388, -5.421, -4.467], [-3.832, -1.808, -4.467], [-6.387, -6.323, -3.194], [-3.832, -6.323, -3.194], [-3.832, -2.71, -3.194], [-1.278, -2.71, -3.194], [-5.11, -3.613, -3.194], [-2.555, -3.613, -3.194], [-2.555, 0.0, -3.194], [0.0, 0.0, -3.194], [-5.11, -4.517, -1.916], [-2.555, -4.517, -1.916], [-2.555, -0.903, -1.916], [-5.11, -0.903, -1.916], [-3.832, -1.807, -1.916], [-1.278, -1.807, -1.916], [-3.832, -5.42, -1.916], [-6.387, -5.42, -1.916], [-3.832, -2.71, -0.639], [-1.278, -2.71, -0.639], [-3.832, -6.323, -0.639], [-6.387, -6.323, -0.639], [-2.555, 0.0, -0.639], [0.0, 0.0, -0.639], [-2.555, -3.613, -0.639], [-5.11, -3.613, -0.639], [-2.555, -0.903, 0.639], [-5.11, -0.903, 0.639], [-2.555, -4.517, 0.639], [-5.11, -4.517, 0.639], [-3.832, -5.42, 0.639], [-6.387, -5.42, 0.639], [-1.278, -1.807, 0.639], [-3.832, -1.807, 0.639], [-3.832, -6.323, 1.916], [-6.387, -6.323, 1.916], [-1.278, -2.71, 1.916], [-3.832, -2.71, 1.916], [-2.555, -3.613, 1.916], [-5.11, -3.613, 1.916], [0.0, 0.0, 1.916], [-2.555, 0.0, 1.916], [-2.555, -4.517, 3.194], [-5.11, -4.517, 3.194], [-5.11, -0.903, 3.194], [-2.555, -0.903, 3.194], [-1.278, -1.807, 3.194], [-3.832, -1.807, 3.194], [-6.387, -5.42, 3.194], [-3.832, -5.42, 3.194], [-2.555, -3.619, 4.471], [-2.555, -7.23, 4.471], [-5.11, -7.231, 4.471], [-5.109, -3.619, 4.473], [-6.388, -6.328, 4.471], [-1.277, -2.717, 4.471], [-3.832, -2.716, 4.471], [-3.832, -6.327, 4.472], [-3.833, -5.416, 5.732], [-1.276, -1.804, 5.732], [-6.388, -5.417, 5.732], [-3.833, -1.804, 5.732], [-2.556, -4.516, 5.742], [-2.555, -0.904, 5.741], [-5.11, -0.902, 5.744], [-5.111, -4.516, 5.746], [-5.11, -3.607, 7.074], [-5.111, -7.223, 7.074], [-7.666, -7.221, 7.077], [-2.555, -3.608, 7.077], [-3.834, -6.344, 7.054], [-6.388, -6.344, 7.054], [-1.276, -2.73, 7.055], [-3.833, -2.73, 7.055], [-6.391, -5.247, 8.091], [-1.282, -1.633, 8.093], [-3.83, -5.246, 8.089], [-3.829, -1.632, 8.093], [-2.555, -0.958, 8.292], [-2.556, -4.577, 8.291], [-5.111, -0.965, 8.294], [-5.11, -4.575, 8.3], [-5.093, -3.904, 11.143], [-5.093, -1.013, 11.261], [-2.542, -5.362, 11.55], [-5.102, -6.798, 11.453], [-2.541, -2.473, 11.54], [-1.649, -0.888, 14.296], [-1.644, -3.786, 14.348], [-4.213, -5.222, 14.383], [-4.215, -2.342, 14.478], [-6.757, -6.678, 14.527], [-5.112, -0.995, 17.319], [-5.1, -6.785, 17.482], [-2.551, -5.332, 17.346], [-5.105, -3.89, 17.45], [-2.546, -2.443, 17.337], [-1.644, -0.854, 20.447], [-6.749, -6.638, 20.408], [-4.197, -5.188, 20.398], [-1.64, -3.745, 20.342], [-4.194, -2.298, 20.335]]}}], "run_times": ["structure search with the learned potential PET-MAD (150 atoms): 900 s on 16 vCPUs (AMD EPYC).", "r²SCAN relaxation in our DFT code (150 atoms): 391 s on 16 vCPUs (Intel Xeon).", "r²SCAN single point in our DFT code (150 atoms): 422 s on 16 vCPUs (Intel Xeon)."]}